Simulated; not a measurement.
{"formula": "Rb4Mn3SnCl12", "space_group": "Im-3m", "property": "electric field gradients and quadrupole couplings", "method": {"name": "r²SCAN+U+rVV10 (U = 1.7 eV on Mn)", "program": "dft", "known_error": "In our tests on 74 crystals, none a known magnet or with a U, 83 quadrupole couplings lay typically 10% from the measured ones, but small ones can be far off, and in four salts with nearly degenerate d orbitals Fe's Mössbauer splittings were mostly 1.6 to 3 times too large."}, "notes": ["The gradients are for atoms at rest. Vzz is the tensor's principal value of largest size. A coupling is the size of eQVzz/h, for the isotope's tabulated quadrupole moment Q (Stone, IAEA, INDC(NDS)-0833, 2021). A site's number counts its element's sites in the structure's order.", "Spin–orbit coupling is left out, which can move the gradients at and beside Sn. In our tests it moved some heavy elements' by next to nothing, and Bi's in Bi₂Se₃ by over half.", "The gradients are those of the magnetic state, whose order, uneven filling of the orbitals or slight distortion can give a site a gradient or an asymmetry that the structure's symmetry forbids. Where it makes a site's atoms differ, the largest is given. An NQR line leaves out the hyperfine field of that order, which would split it.", "The remaining notes are on the crystal's structure and ground state.", "In our tests on five chlorides and bromides, the gap in r²SCAN with a U was up to 1.5 eV too narrow.", "With spin–orbit coupling a gap in r²SCAN+U+rVV10 is usually too narrow, so it needn't be nearer the real one than the gap without.", "r²SCAN+U+rVV10 can choose the wrong magnetic order, or give one to a crystal that really has none."], "caution": "The crystal's structure or ground state is in some doubt; see the notes after the results.", "structure": {"cell": {"a": 10.307}, "sites": [["Rb", "8c", 0.25, 0.25, 0.25], ["Mn", "6b", 0, 0.5, 0.5], ["Sn", "2a", 0, 0, 0], ["Cl", "12d", 0.25, 0, 0.5], ["Cl", "12e", 0.2634, 0, 0]], "relaxed_in": "r²SCAN+U+rVV10 (U = 1.7 eV on Mn)", "starting_structure": "a calculated one from the Alexandria database"}, "values": {"sites": {"Rb": {"Vzz_1e21_V_per_m2": 1.12, "asymmetry": 0.0, "isotope": "87Rb", "quadrupole_coupling_size_MHz": 3.6, "highest_NQR_line_MHz": 1.8}, "Mn": {"Vzz_1e21_V_per_m2": -2.75, "asymmetry": 0.0, "isotope": "55Mn", "quadrupole_coupling_size_MHz": 21.9, "highest_NQR_line_MHz": 6.57}, "Sn": {"Vzz_1e21_V_per_m2": 0.0}, "Cl1": {"Vzz_1e21_V_per_m2": 9.27, "asymmetry": 0.0, "Vzz_axis": "along ⟨100⟩ (towards a neighbouring Mn)", "isotope": "35Cl", "quadrupole_coupling_size_MHz": 18.3, "highest_NQR_line_MHz": 9.15}, "Cl2": {"Vzz_1e21_V_per_m2": 9.47, "asymmetry": 0.0, "Vzz_axis": "along ⟨100⟩ (along its bonds to Mn and Sn)", "isotope": "35Cl", "quadrupole_coupling_size_MHz": 18.7, "highest_NQR_line_MHz": 9.35}}}, "ground_state": {"method": "r²SCAN+U+rVV10", "program": "dft", "energy_above_hull_meV_per_atom": 28, "magnetic_order": "antiferromagnetic"}, "notes_on_the_results": {"notes": ["By Löwdin's projections, Cl1's p orbital along the axis of Vzz holds 1.82 electrons, and the two across it 1.95 each on average; Cl2's p orbital along the axis of Vzz holds 1.74 electrons, and the two across it 1.94 each on average. These counts move charge from anions to cations, so they compare only between sites with like neighbours, and to about 0.03 electron. In our tests an imbalance of under 0.2 electron followed the gradient poorly.", "The remaining notes are on the crystal's structure and ground state.", "The ground state's band edges weren't searched for again with spin–orbit coupling, so its gap with that may be too wide."]}, "run_times": {"this_property": ["r²SCAN+U+rVV10 single point with electric field gradients (40 atoms, 54 k-points, spin-polarised): 59 s on 16 vCPUs (Intel Xeon).", "r²SCAN+U+rVV10 single point (40 atoms, 54 k-points, spin-polarised): 25 s on 16 vCPUs (AMD EPYC).", "Together these used 22 vCPU-minutes."]}}